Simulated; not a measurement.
{"formula": "Ag3ZnF6", "space_group": "P2_1/c", "property": "relaxed structure and formation energy", "method": {"name": "r²SCAN", "program": "dft", "known_error": "On oxides and halides in our tests, it missed measured formation enthalpies by 0.07 eV per atom and volumes by 1% on average. Its competing phases and elements may have used any of our builds. Put on one zero, their energies agreed within 0.13 meV per atom in nine of ten, but about one magnetic run in fifty ended in another state."}, "notes": ["The hull is built from a list of measured and predicted phases of these elements, in the same method. Most of those were relaxed by a learned potential and then loosely by DFT, which in a few left the potential's cell as it was.", "In our tests the cohesive energies of 22 transition metals missed by 0.4 eV per atom on average, and a compound carries its elements' errors in proportion.", "A label such as Ag1 counts that element's sites, in the structure's order.", "The formation energy is relative to fcc Ag, hcp Zn and F₂ molecules.", "Our list of phases has no other structure of this formula, so none was compared.", "Its gap is called direct or indirect in the zone of the magnetic cell, which is twice as large as the crystal's primitive cell and folds its bands.", "r²SCAN can choose the wrong magnetic order, or give one to a crystal that really has none."], "caution": "Some of these results are doubtful; see the notes after them.", "values": {"formation_energy_eV_per_atom": -1.633, "energy_above_hull_meV_per_atom": 15, "cohesive_energy_eV_per_atom": 3.17, "band_gap_eV": 0.41, "gap_is_direct": true, "least_direct_gap_eV": 0.41, "density_g_per_cm3": 6.16, "volume_Å3_per_atom": 13.55, "magnetic_order": "antiferromagnetic", "kind_of_order_is_decided_in_this_method": true, "net_moment_μB_per_formula_unit": 0.0, "dimensions_of_bonding": 3, "is_polar": false, "nearest_neighbours_Å": {"Zn–F": 1.97, "Ag–F": 2.12}, "neighbours": {"Ag1": "6 F (2 at 2.12, 2 at 2.14 and 2 at 2.56 Å) [AgF₆ octahedron, uneven bonds, angles 81 to 99°]", "Ag2": "6 F at 2.36 to 2.67 Å [1 more F at 2.96 Å]", "Zn": "6 F (2 at 1.97, 2 at 2.05 and 2 at 2.06 Å) [ZnF₆ octahedron]", "F1": "1 Zn at 1.97 Å and 3 Ag (1 at 2.36, 1 at 2.41 and 1 at 2.56 Å)", "F2": "1 Zn at 2.06 Å and 3 Ag (1 at 2.12, 1 at 2.40 and 1 at 2.67 Å)", "F3": "1 Zn at 2.05 Å and 3 Ag (1 at 2.14, 1 at 2.41 and 1 at 2.64 Å)"}, "shortest_distances_of_other_pairs_Å": {"Ag–Zn": 3.29, "Ag–Ag": 3.36}, "lowest_mixture_of_other_formulas": [{"formula": "AgZnF3", "space_group": "R-3c", "share_of_atoms": 0.5, "formation_energy_eV_per_atom": -2.028, "structure_is_by_analogy": true}, {"formula": "Ag3F4", "space_group": "I-42d", "share_of_atoms": 0.35, "formation_energy_eV_per_atom": -1.241, "structure_is_by_analogy": true}, {"formula": "AgF2", "space_group": "Pbca", "share_of_atoms": 0.15, "formation_energy_eV_per_atom": -1.328, "structure_is_from": "the Materials Project"}], "energy_above_that_mixture_meV_per_atom": 15}, "structure": {"cell": {"a": 5.454, "b": 5.71, "c": 10.047, "beta": 119.99}, "sites": [["Ag", "2a", 0, 0, 0], ["Ag", "4e", 0.2711, 0.0609, 0.7555], ["Zn", "2d", 0.5, 0, 0.5], ["F", "4e", 0.1838, 0.035, 0.2884], ["F", "4e", 0.2596, 0.6974, 0.0635], ["F", "4e", 0.373, 0.203, 0.0629]], "relaxed_in": "r²SCAN", "before_relaxation": {"source": "a calculated one from the Alexandria database", "space_group": "P2_1/c", "cell": {"a": 5.58, "b": 5.881, "c": 10.446, "beta": 121.98}, "sites": [["Ag", "2a", 0, 0, 0], ["Ag", "4e", 0.2629, 0.0783, 0.738], ["Zn", "2d", 0.5, 0, 0.5], ["F", "4e", 0.1481, 0.0703, 0.2914], ["F", "4e", 0.2756, 0.691, 0.0709], ["F", "4e", 0.4068, 0.215, 0.0816]]}}, "notes_on_the_results": {"notes": ["DFT reaches this structure both by itself and after a learned potential has taken the relaxation's first steps. No distortion of lower symmetry was looked for, except any that an order of spins or orbitals brings, so the crystal may be unstable against one.", "Through its 6 F, Ag1 shares edges with 4 Ag, and corners with 4 Ag (Ag–F–Ag 89 to 119°) and 6 Zn. Through its 6 F, Ag2 shares edges with 4 Ag and 2 Zn, and corners with 4 Ag (Ag–F–Ag 89 to 119°) and 2 Zn. Through its 6 F, Zn shares edges with 4 Ag, and corners with 10 Ag.", "Without a U, the gap in r²SCAN of a compound with moments on an open d shell can be several times too narrow."]}, "run_times": {"relaxation_and_ground_state": ["The learned potential PET-MAD, first guess at the structure, which DFT may not use (20 atoms): 11 s on 4 vCPUs (Intel Xeon).", "r²SCAN single point, 6 runs: from 16 s (20 atoms, 72 k-points, light settings) to 4.0 min (20 atoms, 160 k-points, spin-polarised) on 4 vCPUs, summing to 10 min.", "r²SCAN single point (20 atoms, 192 k-points, spin-polarised): 3 s on one H100 GPU.", "r²SCAN single point, 13 runs (spin-polarised): from 9 s (20 atoms, 72 k-points, light settings) to 47 s (40 atoms, 80 k-points) on 16 vCPUs (AMD EPYC), summing to 4.5 min.", "r²SCAN relaxation, 2 runs (20 atoms, spin-polarised, 9 steps): 5 s (60 k-points) and 6 s (150 k-points) on one H100 GPU.", "r²SCAN single point with band energies (40 atoms, 80 k-points, bands at 100 k-points, spin-polarised): 8 s on one H100 GPU.", "r²SCAN single point with band energies (40 atoms, 80 k-points, bands at 31 k-points, spin-polarised): 1.9 min on 16 vCPUs (AMD EPYC).", "Together these used 2.4 vCPU-hours and 22 s of an H100."]}}